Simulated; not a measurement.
{"reaction": "Fe(CO)4(CNMe) → Fe(CO)3(CNMe) + CO", "what": "Loss of CO from tetracarbonyl(methyl isocyanide)iron as a neutral molecule, in the gas", "ligands": {"CO": "carbonyl", "CNMe": "methyl isocyanide"}, "about": "Each species is calculated as one uncharged molecule in vacuum, in its lowest form found, whatever its form in a real solid, liquid or vapour. Molecules are chosen to fill series, and some have never been made.", "series": ["Loss of CO from Fe(CO)4Z (Z neutral) as a neutral molecule, in the gas"], "method": {"program": "The DFT code, in Gaussian basis sets, with all electrons and scalar relativity (X2C).", "structures": "Shapes, conformers and spins were searched with the learned potential OrbMol-v2. The lowest few of each spin were then relaxed in PBE0-D3(BJ), which also gave the harmonic vibrations. That used x2c-TZVPPall on C and H, and the energies' basis on other atoms.", "energies": "Single points on those structures, each with a search for lower electronic states, in x2c-TZVPPall (quadruple zeta from K on) with added diffuse functions, and with no counterpoise correction. Open shells are unrestricted, and so is a singlet where that lowers it. Each species has the spin that is lowest in ωB97M-V, which is the main method. ωB97M(2) is a double hybrid. Its second-order term can fail badly for a partly filled d shell, above all in the first row.", "CCSD(T)": "On restricted Hartree–Fock orbitals, in x2c-TZVPPall, plus MP2's change on going to x2c-QZVPPall with added diffuse functions. Hf to Hg instead have cc-pwCVTZ-PP and cc-pwCVQZ-PP, with core potentials. The valence is correlated, with any shells just under it, and the rest is frozen. It isn't extrapolated to a complete basis.", "thermal_terms": "An ideal gas at 1 bar, of rigid rotors with PBE0-D3(BJ)'s unscaled harmonic vibrations. The entropy of modes under about 100 cm⁻¹ is damped by Grimme's formula. Only one conformer counts, so entropies and free energies of floppy molecules are rough. All the methods share these terms, and the spin–orbit shift.", "charges_and_bond_orders": "Intrinsic charges and spin populations come from the DFT code's own form of intrinsic atomic orbitals, and bond orders are Wiberg–Mayer indices in similar orbitals.", "spin_orbit_coupling": "Only degenerate radicals' first-order lowering is counted, from their PBE0 orbitals, or for a free atom from the DFT code's built-in PBE atom."}, "check_against_measurements": "On 25 measured binding enthalpies of neutral ligands (mostly CO on transition metals, and amines and ethers on group 13), ωB97M-V is off by a mean of 13 kJ/mol (12%), and misses the marks that were set beforehand. Its changes between like molecules are 52% off, and 23 of the 27 clear ones have the right sign. The other methods' mean errors are PBE0-D3(BJ) 14% (a miss), r²SCAN-D4 17% (a miss), ωB97M(2) 27% (a miss), CCSD(T) 9.9% on 18. CCSD(T)'s leaves out 2 cases with a free Cu atom or opposed spins, withheld by a rule made after this check showed that such values can be far off.", "check_of_the_search": "Of 139 random reactions that were searched again, with 2.5 times the effort and other random starts, 0 of 263 species and 2 of 32 saddles came out over 4 kJ/mol lower. The largest fall in a barrier was 41 kJ/mol (13%). The reaction enthalpies moved by a mean of 0.1 kJ/mol (0.04%). That leaves out 1 whose repeat hadn't ended.", "doubts": ["Some of these results are doubtful; see the notes after them."], "products_less_reactants": {"enthalpy_at_298_K_kJ_per_mol": {"ωB97M-V": 131.3, "PBE0-D3(BJ)": 159.5, "r²SCAN-D4": 184.8, "ωB97M(2)": 263.4, "CCSD(T)": 180.7}, "agreement": "The 5 values agree on its sign. They span 132 kJ/mol, or 101% of ωB97M-V's.", "its_parts_kJ_per_mol": {"ωB97M-V electronic energy": 142.8, "spin–orbit shift": 0.0, "PBE0-D3(BJ) zero-point energy": -17.6, "heating to 298 K": 6.1}, "PBE0-D3(BJ)_entropy_at_298_K_J_per_mol_K": 191, "ωB97M-V_Gibbs_energy_at_1_bar_kJ_per_mol": {"298 K": 74, "500 K": 35, "700 K": -4}, "D3(BJ)_dispersion's_part_of_PBE0's_value_kJ_per_mol": 11.8}, "the_broken_bond_in_PBE0-D3(BJ)": {"ligand": "CO", "distances_Å": {"Fe–C": 1.782}, "bond_order": 0.81, "relaxed_force_constant_N_per_m": 309, "ligand's_intrinsic_charge_e": -0.1, "ligand's_Bader_charge_e": -0.15, "electronic_energy_to_part_the_unrelaxed_fragments_kJ_per_mol": 256, "their_relaxation_afterwards_kJ_per_mol": {"the rest": -84, "the ligand": -1}}, "ceilings_on_the_rate": {"method": "A rough ceiling, as no path was searched: the equilibrium constant, times the rate at which the two products would rejoin if every collision of hard spheres 5 Å across did so, and at most kT/h. A barrier to rejoining, a change of spin or the need to line up makes the real rate lower, perhaps by powers of ten. It's the forward rate alone, in the high-pressure limit, so a small molecule at a reactor's pressure can be far slower, and a surface far faster. The rates aren't checked against measurements, and an error of 10 kJ/mol changes one 8-fold at 300 °C. The methods share their entropies, whose error can be tenfold too, and isn't in the spread.", "200 °C": {"log10_of_the_rate_per_s": {"ωB97M-V": 5.4, "PBE0-D3(BJ)": 2.3, "r²SCAN-D4": -0.5, "ωB97M(2)": -9.1, "CCSD(T)": 0.0}, "spread_across_methods_in_powers_of_ten": 14.6, "in_ωB97M-V": {"set_by": "the products' parting", "ΔH_kJ_per_mol": 132, "log10_of_the_prefactor_of_exp(−ΔH/RT)_per_s": 20.0}}, "300 °C": {"log10_of_the_rate_per_s": {"ωB97M-V": 8.0, "PBE0-D3(BJ)": 5.4, "r²SCAN-D4": 3.1, "ωB97M(2)": -4.1, "CCSD(T)": 3.4}, "spread_across_methods_in_powers_of_ten": 12.0, "in_ωB97M-V": {"set_by": "the products' parting", "ΔH_kJ_per_mol": 131, "log10_of_the_prefactor_of_exp(−ΔH/RT)_per_s": 19.9}}, "400 °C": {"log10_of_the_rate_per_s": {"ωB97M-V": 9.7, "PBE0-D3(BJ)": 7.5, "r²SCAN-D4": 5.5, "ωB97M(2)": -0.6, "CCSD(T)": 5.9}, "spread_across_methods_in_powers_of_ten": 10.3, "in_ωB97M-V": {"set_by": "the products' parting", "ΔH_kJ_per_mol": 131, "log10_of_the_prefactor_of_exp(−ΔH/RT)_per_s": 19.8}}}, "species": [{"species": "Fe(CO)4(CNMe)", "name": "tetracarbonyl(methyl isocyanide)iron", "formula": "C6H3FeNO4", "spin": "singlet", "spins_tried": ["singlet", "triplet"], "starts_relaxed": {"by the learned potential": 37, "by DFT, until clearly higher": 3}, "in_PBE0-D3(BJ)": {"bonds_to_the_centre": [{"ligand": "CO", "count": 4, "distances_Å": {"Fe–C": 1.779}, "bond_order": 0.78, "relaxed_force_constant_N_per_m": 300, "ligand's_intrinsic_charge_e": -0.17}, {"ligand": "CNMe", "count": 1, "distances_Å": {"Fe–C": 1.844}, "bond_order": 0.64, "relaxed_force_constant_N_per_m": 255, "ligand's_intrinsic_charge_e": 0.08}], "angles_degrees": {"C–Fe–C": [89, 90, 91, 119, 121, 179]}, "centre's_charge_e": {"intrinsic": 0.53, "Bader": 0.73}, "dipole_moment_D": 5.61, "highest_filled_level_eV": -6.53, "orbital_gap_eV": 5.97, "zero_point_energy_kJ_per_mol": 217.5, "entropy_at_298_K_J_per_mol_K": 485, "strongest_harmonic_infrared_bands_[cm⁻¹,km/mol]": [[681, 271], [2079, 2769], [2108, 470], [2164, 680], [2316, 649]], "atoms_Å": "Fe 0.000 0.000 0.000; C -0.617 1.159 -1.201; O -1.016 1.891 -1.981; C -1.145 -0.857 1.058; O -1.881 -1.413 1.731; C 0.193 1.306 1.197; O 0.319 2.142 1.958; C 1.735 -0.381 0.099; O 2.846 -0.639 0.155; C -0.179 -1.335 -1.259; N -0.283 -2.168 -2.059; C -0.394 -3.166 -3.045; H -1.091 -2.845 -3.819; H -0.758 -4.091 -2.597; H 0.582 -3.347 -3.497"}}, {"species": "Fe(CO)3(CNMe)", "name": "tricarbonyl(methyl isocyanide)iron", "formula": "C5H3FeNO3", "spin": "triplet", "⟨S²⟩_in_ωB97M-V": 2.046, "spins_tried": ["singlet", "triplet"], "electronic_energies_of_other_low_spins_over_this_one_kJ_per_mol": {"singlet": {"ωB97M-V": 43.1, "PBE0-D3(BJ)": 33.7, "r²SCAN-D4": 21.1, "ωB97M(2)": -52.7}}, "starts_relaxed": {"by the learned potential": 66, "by DFT, until clearly higher": 4}, "in_PBE0-D3(BJ)": {"bonds_to_the_centre": [{"ligand": "CO", "count": 3, "distances_Å": {"Fe–C": 1.813}, "bond_order": 0.82, "relaxed_force_constant_N_per_m": 241, "ligand's_intrinsic_charge_e": -0.22}, {"ligand": "CNMe", "count": 1, "distances_Å": {"Fe–C": 1.942}, "bond_order": 0.49, "relaxed_force_constant_N_per_m": 161, "ligand's_intrinsic_charge_e": 0.03}], "angles_degrees": {"C–Fe–C": [97, 119, 121]}, "centre's_charge_e": {"intrinsic": 0.63, "Bader": 0.79}, "centre's_intrinsic_spin_population": 1.76, "dipole_moment_D": 7.75, "highest_filled_level_eV": -5.91, "orbital_gap_eV": 3.63, "zero_point_energy_kJ_per_mol": 186.5, "entropy_at_298_K_J_per_mol_K": 479, "strongest_harmonic_infrared_bands_[cm⁻¹,km/mol]": [[478, 54], [1446, 38], [2058, 2646], [2131, 817], [2282, 655]], "atoms_Å": "Fe 0.000 0.000 0.000; C -0.734 1.562 0.557; O -1.220 2.541 0.889; C -1.453 -1.050 0.269; O -2.386 -1.691 0.421; C -0.226 0.255 -1.781; O -0.400 0.421 -2.898; C 1.727 -0.583 0.671; N 2.759 -0.929 1.072; C 4.011 -1.347 1.559; H 4.787 -0.669 1.206; H 4.224 -2.355 1.204; H 4.000 -1.345 2.649"}}, {"species": "CO", "name": "carbon monoxide", "formula": "CO", "smiles": "[C-]#[O+]", "spin": "singlet"}], "notes_on_the_results": {"doubts": ["ωB97M-V's reaction energy is 49 kJ/mol below CCSD(T)'s 192 (both electronic), so the main value is unsure.", "The reaction energy by ωB97M(2) lies 79 kJ/mol outside the range of ωB97M-V, PBE0-D3(BJ) and r²SCAN-D4. Either side may be wrong, as where one determinant describes a species badly.", "The methods disagree on the spin of Fe(CO)3(CNMe): the singlet is lower in ωB97M(2). Every value is for the triplet.", "CCSD(T) is unsure for Fe(CO)3(CNMe), whose T1 diagnostic is 0.045."]}, "run_times": ["search over shapes, conformers and spins, with the learned potential OrbMol-v2, 3 runs (2 to 15 atoms): 11 to 102 s each on 4 vCPUs (Intel Xeon).", "PBE0-D3(BJ) relaxations and vibrations, in the DFT code, 2 runs (13 to 15 atoms): 913 to 1,366 s each on 8 vCPUs (AMD EPYC).", "single points in four functionals, with PBE0's charges and bond orders, in the DFT code, 3 runs (13 to 15 atoms): 226 to 665 s each on 8 vCPUs (AMD EPYC).", "PBE0-D3(BJ) relaxations and vibrations, in the DFT code (2 atoms): 6 s on 4 vCPUs (AMD EPYC).", "single points in four functionals, with PBE0's charges and bond orders, in the DFT code (2 atoms): 9 s on 4 vCPUs (AMD EPYC).", "CCSD(T) in a triple-zeta basis, and MP2 in a quadruple-zeta one, in the DFT code (15 atoms): 1,454 s on 16 vCPUs (AMD EPYC).", "CCSD(T) in a triple-zeta basis, and MP2 in a quadruple-zeta one, in the DFT code, in which at least one calculation stopped for want of memory (13 atoms): 1,038 s on 16 vCPUs (AMD EPYC).", "CCSD(T) in a triple-zeta basis, and MP2 in a quadruple-zeta one, in the DFT code (13 atoms): 2,327 s on 32 vCPUs (AMD EPYC).", "CCSD(T) in a triple-zeta basis, and MP2 in a quadruple-zeta one, in the DFT code (2 atoms): 3 s on 4 vCPUs (AMD EPYC).", "PBE0-D3(BJ) single points of the two unrelaxed fragments, in the DFT code (13 atoms): 34 s on 4 vCPUs (AMD EPYC)."]}